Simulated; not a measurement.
{"formula": "RbFeSi3O8", "space_group": "P-1", "property": "electric field gradients and quadrupole couplings", "method": {"name": "r²SCAN+U (U = 2.5 eV on Fe)", "program": "dft", "known_error": "In our tests on 74 crystals, none a known magnet or with a U, 83 quadrupole couplings lay typically 10% from the measured ones, but small ones can be far off, and in four salts with nearly degenerate d orbitals Fe's Mössbauer splittings were mostly 1.6 to 3 times too large."}, "notes": ["The gradients are for atoms at rest. Vzz is the tensor's principal value of largest size. A coupling is the size of eQVzz/h, for the isotope's tabulated quadrupole moment Q (Stone, IAEA, INDC(NDS)-0833, 2021). A site's number counts its element's sites in the structure's order.", "The gradients are those of the magnetic state, whose order, uneven filling of the orbitals or slight distortion can give a site a gradient or an asymmetry that the structure's symmetry forbids. Where it makes a site's atoms differ, the largest is given. An NQR line leaves out the hyperfine field of that order, which would split it.", "The remaining notes are on the crystal's structure and ground state.", "In our tests on oxides, the gap in r²SCAN with a U missed measured ones by 0.5 eV on average, and was about as often too wide as too narrow.", "r²SCAN+U can choose the wrong magnetic order, or give one to a crystal that really has none."], "values": {"sites": {"Rb": {"Vzz_1e21_V_per_m2": -4.72, "asymmetry": 0.51, "Vzz_axis": "at 19° to its shortest bond (to O)", "isotope": "87Rb", "quadrupole_coupling_size_MHz": 15.2, "highest_NQR_line_MHz": 7.95}, "Fe": {"Vzz_1e21_V_per_m2": -2.83, "asymmetry": 0.11}, "Si1": {"Vzz_1e21_V_per_m2": -1.85, "asymmetry": 0.76}, "Si2": {"Vzz_1e21_V_per_m2": -1.6, "asymmetry": 0.45}, "Si3": {"Vzz_1e21_V_per_m2": -2.5, "asymmetry": 0.72}, "O1": {"Vzz_1e21_V_per_m2": 6.1, "asymmetry": 0.34, "isotope": "17O", "quadrupole_coupling_size_MHz": 3.78, "highest_NQR_line_MHz": 1.11}, "O2": {"Vzz_1e21_V_per_m2": 6.18, "asymmetry": 0.14, "isotope": "17O", "quadrupole_coupling_size_MHz": 3.83, "highest_NQR_line_MHz": 1.14}, "O3": {"Vzz_1e21_V_per_m2": 5.68, "asymmetry": 0.36, "isotope": "17O", "quadrupole_coupling_size_MHz": 3.51, "highest_NQR_line_MHz": 1.03}, "O4": {"Vzz_1e21_V_per_m2": 9.23, "asymmetry": 0.05, "isotope": "17O", "quadrupole_coupling_size_MHz": 5.71, "highest_NQR_line_MHz": 1.71}, "O5": {"Vzz_1e21_V_per_m2": 7.97, "asymmetry": 0.44, "isotope": "17O", "quadrupole_coupling_size_MHz": 4.93, "highest_NQR_line_MHz": 1.43}, "O6": {"Vzz_1e21_V_per_m2": 8.4, "asymmetry": 0.16, "isotope": "17O", "quadrupole_coupling_size_MHz": 5.2, "highest_NQR_line_MHz": 1.55}, "O7": {"Vzz_1e21_V_per_m2": 5.98, "asymmetry": 0.32, "isotope": "17O", "quadrupole_coupling_size_MHz": 3.7, "highest_NQR_line_MHz": 1.09}, "O8": {"Vzz_1e21_V_per_m2": 8.77, "asymmetry": 0.18, "isotope": "17O", "quadrupole_coupling_size_MHz": 5.43, "highest_NQR_line_MHz": 1.62}}}, "structure": {"cell": {"a": 7.414, "b": 7.754, "c": 8.174, "alpha": 111.39, "beta": 104.67, "gamma": 104.43}, "sites": [["Rb", "2i", 0.1398, 0.2941, 0.2821], ["Fe", "2i", 0.208, 0.8137, 0.201], ["Si", "2i", 0.2441, 0.1942, 0.8287], ["Si", "2i", 0.3343, 0.5932, 0.8411], ["Si", "2i", 0.3522, 0.8283, 0.6067], ["O", "2i", 0.0343, 0.1449, 0.8561], ["O", "2i", 0.2051, 0.6484, 0.967], ["O", "2i", 0.2554, 0.7171, 0.3782], ["O", "2i", 0.2501, -0.0122, 0.6873], ["O", "2i", 0.2782, 0.3516, 0.7398], ["O", "2i", 0.2806, 0.6495, 0.6665], ["O", "2i", 0.4065, 0.0683, 0.3037], ["O", "2i", 0.4239, 0.2938, 0.0374]], "relaxed_in": "r²SCAN+U (U = 2.5 eV on Fe)", "starting_structure": "a guess, made by putting other elements into another crystal's structure, and relaxing or resizing it with learned potentials"}, "ground_state": {"method": "r²SCAN+U", "program": "dft", "energy_above_hull_meV_per_atom": 0, "magnetic_order": "antiferromagnetic"}, "run_times": {"this_property": ["r²SCAN+U single point with electric field gradients (26 atoms, 120 k-points, spin-polarised): 87 s on 16 vCPUs (AMD EPYC)."]}}